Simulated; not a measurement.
{"formula": "Tl3InO6", "space_group": "R-3", "property": "electric field gradients and quadrupole couplings", "method": {"name": "r²SCAN", "program": "dft", "known_error": "In our tests on 74 crystals, 83 quadrupole couplings of various elements lay typically 10% from the measured ones, and within 25% four times in five, though small ones can be far off."}, "notes": ["The gradients are for atoms at rest. Vzz is the tensor's principal value of largest size. A coupling is the size of eQVzz/h, for the isotope's tabulated quadrupole moment Q (Stone, IAEA, INDC(NDS)-0833, 2021). A site's number counts its element's sites in the structure's order.", "Spin–orbit coupling is left out, which can move the gradients at and beside Tl and In. In our tests it moved some heavy elements' by next to nothing, and Bi's in Bi₂Se₃ by over half.", "We haven't compared a gradient at Tl with measurement, so the known error doesn't cover it.", "The remaining notes are on the crystal's structure and ground state.", "The gap of an oxide of Zn, Cd, In or tetravalent Sn in r²SCAN is often half the real one."], "values": {"sites": {"Tl": {"Vzz_1e21_V_per_m2": -12.3, "asymmetry": 0.75}, "In1": {"Vzz_1e21_V_per_m2": -4.66, "asymmetry": 0.0, "Vzz_axis": "along c", "isotope": "115In", "quadrupole_coupling_size_MHz": 87.0, "highest_NQR_line_MHz": 14.5}, "In2": {"Vzz_1e21_V_per_m2": 5.12, "asymmetry": 0.0, "Vzz_axis": "along c", "isotope": "115In", "quadrupole_coupling_size_MHz": 95.6, "highest_NQR_line_MHz": 15.9}, "O1": {"Vzz_1e21_V_per_m2": -3.98, "asymmetry": 0.31, "isotope": "17O", "quadrupole_coupling_size_MHz": 2.47, "highest_NQR_line_MHz": 0.726}, "O2": {"Vzz_1e21_V_per_m2": 3.56, "asymmetry": 0.36, "isotope": "17O", "quadrupole_coupling_size_MHz": 2.2, "highest_NQR_line_MHz": 0.645}}}, "structure": {"cell": {"a": 9.406, "c": 11.318}, "sites": [["Tl", "18f", 0.0405, 0.2661, 0.2114], ["In", "3a", 0, 0, 0], ["In", "3b", 0, 0, 0.5], ["O", "18f", 0.0259, 0.1864, 0.8768], ["O", "18f", 0.0254, 0.2114, 0.4037]], "relaxed_in": "r²SCAN", "starting_structure": "a calculated one from the Alexandria database"}, "ground_state": {"method": "r²SCAN", "program": "dft", "energy_above_hull_meV_per_atom": 19, "magnetic_order": "none"}, "notes_on_the_results": {"notes": ["By Löwdin's projections, In1's p orbital along the axis of Vzz holds 0.41 electrons, and the two across it 0.39 each on average; In2's p orbital along the axis of Vzz holds 0.38 electrons, and the two across it 0.40 each on average. These counts move charge from anions to cations, so they compare only between sites with like neighbours, and to about 0.03 electron. In our tests an imbalance of under 0.2 electron followed the gradient poorly."]}, "run_times": {"this_property": ["r²SCAN single point with electric field gradients, 2 runs (20 atoms): 16 s (324 k-points) and 24 s (686 k-points) on 16 vCPUs (Intel Xeon).", "r²SCAN single point (20 atoms, 324 k-points): 14 s on 16 vCPUs (Intel Xeon).", "Together these used 14 vCPU-minutes."]}}